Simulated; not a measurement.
{"formula": "K2TlBiCl6", "space_group": "R3", "property": "effective masses", "method": {"name": "r²SCAN+rVV10 without spin–orbit coupling or phonons, as the bare bands' conductivity masses, averaged over each edge's carriers at 300 K", "program": "The DFT code and BoltzTraP2 26.3.1", "known_error": "Without spin–orbit coupling, masses in compounds of Tl, Pb, Bi, Po or At can be far off, and in our tests on two lead chalcogenides were about four times the measured ones or more."}, "notes": ["A carrier's mass is the harmonic mean over directions.", "The distance to the next band is the least at one k-point, among the states within 0.1 eV of the edge.", "Spin–orbit coupling on its heavy atoms can change the masses markedly.", "Coordinates of k are in the reciprocal axes of the conventional cell.", "The remaining notes are on the crystal's structure and ground state.", "Without spin–orbit coupling, the gap in r²SCAN+rVV10 of a compound of Pb, Bi or Po can be far wider than the real one, as it is in PbTe and Bi₂Te₃.", "With spin–orbit coupling a gap in r²SCAN+rVV10 is usually too narrow, so it needn't be nearer the real one than the gap without."], "structure": {"cell": {"a": 7.723, "c": 19.293}, "sites": [["K", "3a", 0, 0, 0], ["K", "3a", 0, 0, 0.4869], ["Tl", "3a", 0, 0, 0.2102], ["Bi", "3a", 0, 0, 0.6999], ["Cl", "9b", 0.008, 0.3872, 0.4389], ["Cl", "9b", 0.0654, 0.6765, 0.2786]], "relaxed_in": "r²SCAN+rVV10", "starting_structure": "a calculated one from the Alexandria database"}, "values": {"electron_mass_mₑ": 1.5, "electron_masses_by_direction_mₑ": {"in the ab plane": 1.7, "along c": 1.2}, "electron_density_of_states_mass_mₑ": 5.2, "effective_density_of_conduction_states_at_300_K_per_cm3": 3e+20, "conduction_bottom_at": "near k = (0.13, −0.08, 0.18)", "distance_to_the_next_conduction_band_eV": 0.0, "hole_mass_mₑ": 0.65, "hole_masses_by_direction_mₑ": {"in the ab plane": 0.62, "along c": 0.72}, "hole_density_of_states_mass_mₑ": 0.62, "effective_density_of_valence_states_at_300_K_per_cm3": 1.2e+19, "valence_top_at": "Γ", "distance_to_the_next_valence_band_eV": 1.18}, "ground_state": {"method": "r²SCAN+rVV10", "program": "dft", "energy_above_hull_meV_per_atom": 52, "magnetic_order": "none"}, "notes_on_the_results": {"notes": ["The conduction band comes within 0.02 eV of its bottom at Γ too."]}, "run_times": {"this_property": ["r²SCAN+rVV10 single point with band energies, 2 runs (10 atoms, 3×3×3 k-mesh): 10 s (bands at 1 k-point) and 21 s (bands at 30 k-points) on 4 vCPUs (Intel Xeon).", "r²SCAN+rVV10 single point with band energies, 5 runs (10 atoms, 3×3×3 k-mesh): from 7 s (bands at 52 k-points) to 76 s (bands at 320 k-points) on 16 vCPUs, summing to 2.1 min.", "BoltzTraP2, band interpolation and Boltzmann transport (10 atoms, 4 bands, 541 irreducible k-points): 15 s on 4 vCPUs (AMD EPYC).", "Together these used 36 vCPU-minutes."]}}